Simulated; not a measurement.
{"formula": "MgSnP2", "space_group": "I-42d", "property": "vacancy", "of": {"defect": "Sn vacancy", "ends_as": "P on Sn's site beside a vacancy of P", "charge": 0}, "method": {"name": "r²SCAN supercell, relaxed in a fixed cell", "program": "dft", "known_error": "In 25 pure metals the vacancy's energy was 0.3 eV from the measured one on average and up to 1.1 eV off, and five vacancies other than O's in compounds with a gap were 0.2 to 1.1 eV too low; no alloy or metallic compound was checked, and of magnetic compounds only two oxides, whose O vacancies were 0.3 and 0.9 eV too high."}, "notes": ["It is in a supercell of 64 atoms that repeats every 11.8 Å.", "In the compound the chemical potential of Sn is at most its element's, and wherever it is lower, the vacancy costs less by as much.", "Only the neutral defect was calculated, though in a crystal with a gap a charged one may cost less.", "The values leave out spin–orbit coupling.", "The remaining notes are on the crystal's structure and ground state.", "The gap in r²SCAN is typically 20 to 30% too narrow, by our tests."], "caution": "Some of these results are doubtful; see the notes after them.", "values": {"formation_energy_with_its_atom_put_in_its_element_eV": 2.24, "element_as": "grey Sn (space group Fd-3m)", "change_of_net_moment_muB": 0.0}, "structure": {"cell": {"a": 5.901, "c": 11.496}, "sites": [["Mg", "4a", 0, 0, 0], ["Sn", "4b", 0, 0, 0.5], ["P", "8d", 0.2537, 0.25, 0.125]], "relaxed_in": "r²SCAN", "starting_structure": "a calculated one from the Materials Project"}, "ground_state": {"method": "r²SCAN", "program": "dft", "energy_above_hull_meV_per_atom": 0, "magnetic_order": "none"}, "notes_on_the_results": {"notes": ["With no atom moved, it would take 6.05 eV in a run without spin, and perhaps far less with spin.", "Relaxing moves the nearest atoms: 4 P by 0.17 to 2.41 Å inwards. One P atom moves into the empty site and leaves its own, so the defect is an antisite beside a vacancy of P. The distances that shorten by 0.4 Å or more, to under 3.6 Å, are 3 P–P from 4.12 to 2.25 Å and 1 P–P from 4.10 to 3.56 Å.", "The crystal's gap in r²SCAN is 1.76 eV, and the vacancy leaves no level deep in it, and no free electrons or holes. Its filled levels lie up to about 0.2 eV above the valence band.", "A learned potential (PET-OMat) gave DFT its first guess. It also pushed the atoms around this vacancy to look for other minima, and the lowest that it reached in that way led DFT to the form that counts. Such a search can miss a still lower one. Four further starting structures for DFT had a new bond or two between the vacancy's anions. Those gave no clearly lower form. Also relaxed: the same site from the undistorted crystal, 2.29 eV higher (its largest move is P's 0.93 Å and its shortest new contact is P–P at 2.28 Å); the same site from a starting structure with bonded anions, 3.39 eV higher (its largest move is P's 1.16 Å and its shortest new contact is P–P at 2.23 Å)."]}, "run_times": {"this_property": ["The learned potential PET-OMat, relaxations of a supercell with a vacancy (63 atoms, 1 defect position): 43 s on 16 vCPUs (Intel Xeon).", "r²SCAN relaxation in a fixed cell, 7 runs (9 k-points): from 33 s (63 atoms, 6 steps) to 2.5 min (63 atoms, 16 steps) on 16 vCPUs (AMD EPYC), summing to 8.6 min.", "r²SCAN single point, 14 runs (63 atoms): from 19 s (9 k-points) to 79 s (9 k-points, spin-polarised) on 16 vCPUs (AMD EPYC), summing to 11 min.", "r²SCAN single point, 2 runs (8 atoms): 9 s (72 k-points) and 10 s (128 k-points) on 4 vCPUs (AMD EPYC).", "Together these used 5.6 vCPU-hours.", "Its runs, timed or not, include those on the perfect crystal, but not any shared ones behind its element's energy."]}}